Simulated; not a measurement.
{"formula": "ScNbGe", "space_group": "I4/mmm", "property": "Bader charges", "method": {"name": "r²SCAN, with Bader's analysis of the density", "program": "our DFT code", "known_error": "In our tests on over 100 crystals, our DFT code's and VASP's mean charges of an element differed by 0.01 e in the median, and by about 0.3 e at most, in perchlorates, where our DFT code's match a calculation with all the electrons."}, "notes": ["A Bader charge is not an oxidation state: in a salt it's usually smaller, and in an alloy it also counts how the atoms share the space.", "Our own script averages the atoms' charges, and gives any maximum of the density on a bond between two like atoms of a non-metal or metalloid to those atoms.", "Electrons between the atoms, as in an electride, count as an atom's unless the density has a maximum there."], "caution": "The crystal's structure or ground state is in some doubt; see the notes after the results.", "structure": {"cell": {"a": 3.886, "c": 14.991}, "sites": [["Sc", "4e", 0, 0, 0.1755], ["Nb", "4c", 0, 0.5, 0], ["Ge", "4e", 0, 0, 0.3653]], "relaxed_in": "r²SCAN", "starting_structure": "a calculated one from the Alexandria database"}, "values": {"mean_charges_e": {"Sc": 1.5, "Nb": 0.34, "Ge": -1.84}, "mean_basin_volumes_Å3": {"Sc": 12.1, "Nb": 17.5, "Ge": 27.0}}, "ground_state": {"method": "r²SCAN", "program": "our DFT code", "energy_above_hull_meV_per_atom": 20, "magnetic_order": "antiferromagnetic"}, "notes_on_the_results": {"notes": ["The remaining notes are on the crystal's structure and ground state.", "The crystal lies 20 meV per atom above another structure of this formula, one from OQMD in space group P4/nmm.", "DFT often gives a metal weak moments that the real one lacks, so this one's may not be real."]}, "run_times": {"this_property": ["Our DFT code, r²SCAN single point with Bader charges (12 atoms, 392 k-points, spin-polarised): 25 s on 16 vCPUs (AMD EPYC)."]}}